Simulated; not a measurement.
{"formula": "Hf2Pd2InBi", "space_group": "I-42d", "property": "Seebeck coefficient against doping and temperature", "of": {"carriers": "holes"}, "method": {"name": "Boltzmann equation at a constant relaxation time, on r²SCAN's bands with spin–orbit coupling", "program": "The DFT code and BoltzTraP2 26.3.1", "known_error": "In our tests on 18 doped crystals with gaps under 1 eV in r²SCAN, it missed 76 measured coefficients by 24 μV/K in the median, and nine in ten by under 100."}, "notes": ["BoltzTraP2 interpolated the bands from 269 k-points that symmetry leaves distinct, and misses further points near the edges by about 4 meV.", "In an intermetallic compound of a transition metal, HSE06 can make the gap far too wide.", "The undoped values hang on the gap, and the coefficient above all on the assumption that electrons and holes have the same relaxation time. At 300 K they hold only for a perfect crystal, since a real one's defects can outnumber so few carriers.", "Each mass is that of one parabolic band with as many holes and the same conductivity or Seebeck coefficient. Those are of the holes alone, and count the undoped crystal's own among them.", "The values without an axis are for grains of all orientations side by side.", "While one sign of carrier conducts, the coefficient depends on how the relaxation time changes with energy, and not on its length. The second set of values has scattering in proportion to the density of states, which in doped crystals missed measurements by more, nearly always falling short, and sometimes had the wrong sign.", "The highest power factor is sought among the dopings of 10¹⁷ to 10²¹ per cm³ that give the coefficient the carriers' own sign, and leave the Fermi level within 0.5 eV of the gap.", "Doping only moves the Fermi level in the static crystal's bands, which is crude at 10²¹ per cm³. Phonon drag and polarons are left out, and whether the crystal can be so doped or so heated isn't calculated.", "The remaining notes are on the crystal's structure and ground state.", "Without spin–orbit coupling, the gap in r²SCAN of a compound of Pb, Bi or Po can be far wider than the real one, as it is in PbTe and Bi₂Te₃."], "caution": "Some of these results are doubtful; see the notes after them.", "structure": {"cell": {"a": 6.383, "c": 12.807}, "sites": [["Hf", "8c", 0, 0, 0.2441], ["Pd", "8d", 0.2478, 0.25, 0.125], ["In", "4a", 0, 0, 0], ["Bi", "4b", 0, 0, 0.5]], "relaxed_in": "r²SCAN", "starting_structure": "a calculated one from the Open Quantum Materials Database"}, "values": {"net_doping_per_cm3": [1e+18, 1e+19, 1e+20, 1e+21], "seebeck_coefficient_microvolt_per_K": {"300 K": [589, 394, 201, 54], "600 K": [11, 334, 274, 99], "900 K": [-31, 31, 263, 133]}, "seebeck_coefficient_with_scattering_by_density_of_states_microvolt_per_K": {"300 K": [543, 351, 167, 30], "600 K": [-110, 229, 231, 58], "900 K": [-96, -49, 196, 83]}, "seebeck_coefficient_by_axis_microvolt_per_K": {"a": {"300 K": [590, 395, 202, 55], "600 K": [8, 332, 274, 101], "900 K": [-35, 28, 263, 135]}, "c": {"300 K": [587, 391, 199, 52], "600 K": [19, 336, 272, 96], "900 K": [-23, 39, 262, 128]}}, "conductivity_over_relaxation_time_1e18_per_ohm_m_s": {"300 K": [0.034, 0.34, 3.5, 35], "600 K": [0.29, 0.44, 3.5, 33], "900 K": [1.8, 1.8, 3.6, 29]}, "conductivity_over_relaxation_time_by_axis_1e18_per_ohm_m_s": {"a": {"300 K": [0.034, 0.34, 3.5, 35], "600 K": [0.29, 0.45, 3.5, 33], "900 K": [1.8, 1.8, 3.7, 30]}, "c": {"300 K": [0.034, 0.34, 3.5, 34], "600 K": [0.28, 0.43, 3.4, 32], "900 K": [1.7, 1.7, 3.5, 28]}}, "undoped_seebeck_coefficient_microvolt_per_K": {"300 K": -115, "600 K": -51, "900 K": -38}, "undoped_seebeck_coefficient_with_scattering_by_density_of_states_microvolt_per_K": {"300 K": -397, "600 K": -156, "900 K": -101}, "undoped_seebeck_coefficient_by_axis_microvolt_per_K": {"a": {"300 K": -147, "600 K": -54, "900 K": -42}, "c": {"300 K": -36, "600 K": -44, "900 K": -30}}, "undoped_conductivity_over_relaxation_time_1e18_per_ohm_m_s": {"300 K": 0.0024, "600 K": 0.29, "900 K": 1.8}, "undoped_conductivity_over_relaxation_time_by_axis_1e18_per_ohm_m_s": {"a": {"300 K": 0.0026, "600 K": 0.3, "900 K": 1.8}, "c": {"300 K": 0.0021, "600 K": 0.28, "900 K": 1.7}}, "undoped_carriers_of_each_sign_per_cm3": {"300 K": 2.9e+16, "600 K": 3.6e+18, "900 K": 2.4e+19}, "fermi_level_below_the_valence_band_top_eV": {"300 K": [-0.11, -0.05, 0.02, 0.18], "600 K": [-0.2, -0.15, -0.03, 0.16], "900 K": [-0.21, -0.2, -0.09, 0.14]}, "conductivity_mass_in_electron_masses": {"300 K": [0.82, 0.82, 0.8, 0.81], "600 K": [0.81, 0.81, 0.81, 0.86], "900 K": [0.86, 0.86, 0.87, 0.96]}, "seebeck_mass_in_electron_masses": {"300 K": [2.1, 2.1, 2.1, 1.8], "600 K": [2.0, 2.0, 1.9, 1.8], "900 K": [1.8, 1.8, 1.8, 1.7]}, "highest_power_factor_over_relaxation_time_1e10_W_per_m_K2_s": {"300 K": 16, "600 K": 37, "900 K": 54}, "doping_at_that_power_factor_per_cm3": {"300 K": 2e+20, "600 K": 4e+20, "900 K": 7e+20}, "seebeck_coefficient_at_that_power_factor_microvolt_per_K": {"300 K": 142, "600 K": 154, "900 K": 161}, "gap_of_these_bands_eV": 0.38}, "ground_state": {"method": "r²SCAN", "program": "dft", "energy_above_hull_meV_per_atom": 0, "magnetic_order": "none"}, "notes_on_the_results": {"notes": ["The undoped crystal's own electrons and holes change the coefficient by 10 μV/K or more up to 10¹⁹ per cm³ at 600 K and up to 10²⁰ at 900 K, and the second set's often at heavier doping and lower temperature too. Those values, of which some even have their sign reversed, hang on the gap, and on giving electrons and holes the same relaxation time. HSE06 gives these bands a gap of 0.46 eV.", "The bands have a gap of 0.38 eV, against a gap of 0.38 eV without spin–orbit coupling.", "Within 0.3 eV of their top, the valence bands have maxima at Γ (one valley, shared by 2 bands) and at Γ (one valley, 0.03 eV lower)."]}, "run_times": {"this_property": ["r²SCAN+SOC single point with band energies, 4 runs (12 atoms, 75 k-points): from 22 s (bands at 20 k-points) to 3.0 min (bands at 145 k-points) on 16 vCPUs, summing to 6.3 min.", "BoltzTraP2, band interpolation and Boltzmann transport (12 atoms, 24 bands, 269 irreducible k-points): 10 s on 4 vCPUs (Intel Xeon).", "BoltzTraP2, band interpolation and search for valleys (12 atoms, 24 bands, 269 irreducible k-points): 10 s on 4 vCPUs (Intel Xeon).", "Together these used 1.7 vCPU-hours."]}}